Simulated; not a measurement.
{"formula": "Cu2FeSiSe4", "space_group": "I-42m", "property": "infrared spectrum", "method": {"name": "r²SCAN, from the harmonic vibrations at Γ and the Born charges, with those charges from Berry phases, and with the electronic permittivity in PBEsol+U (U = 3.5 eV on Fe)", "program": "dft", "known_error": "In our tests of r²SCAN on 200 measured infrared and Raman lines of 41 crystals, half of the frequencies were within 1.6% and nine in ten within 7%, soft ones worst, but no intensity was compared with a measurement; none of those tests was on a magnet."}, "notes": ["By symmetry, the optical modes are 2A1 + 2B1, seen in Raman spectra alone; 4B2 + 6E, seen in both Raman and infrared spectra; and A2, seen in neither.", "Only a few kinds of bond are examined in naming a mode's motion, so it may also stretch others.", "The magnetic order has less symmetry than the atoms, and the modes are averaged over its domains, so any splitting that it causes is left out.", "The lines are at their harmonic, transverse frequencies. Stability away from Γ wasn't calculated. Intensities are areas, averaged over directions and for a mole of the formula as it's written. A relative one has the largest as 100, and is null where symmetry forbids the line. Brackets give the direction of the field that is absorbed. Only the main shares of the kinetic energy are given.", "The remaining notes are on the crystal's structure and ground state.", "r²SCAN can choose the wrong magnetic order, or give one to a crystal that really has none."], "caution": "Some of these results are doubtful; see the notes after them.", "values": {"infrared_active_lines": 10, "strongest_line_cm-1": 381, "its_intensity_km_per_mol": 631, "total_intensity_km_per_mol": 1254, "highest_polar_longitudinal_frequency_cm-1": 405, "lines": [{"frequency_cm-1": 69, "symmetry": "E (⊥ c)", "relative_intensity": 0, "raman_active": true, "kinetic_energy": "Se 46%, Cu 32%, Fe 21%"}, {"frequency_cm-1": 74, "symmetry": "B1", "relative_intensity": null, "raman_active": true, "kinetic_energy": "Cu 73%, Se 27%"}, {"frequency_cm-1": 100, "symmetry": "E (⊥ c)", "relative_intensity": 0, "raman_active": true, "kinetic_energy": "Cu 57%, Se 36%"}, {"frequency_cm-1": 103, "symmetry": "B2 (∥ c)", "relative_intensity": 0, "raman_active": true, "kinetic_energy": "Se 47%, Fe 40%"}, {"frequency_cm-1": 159, "symmetry": "B2 (∥ c)", "relative_intensity": 5, "raman_active": true, "kinetic_energy": "Cu 71%, Se 26%", "motion": "stretches Cu–Se"}, {"frequency_cm-1": 175, "symmetry": "E (⊥ c)", "relative_intensity": 5, "raman_active": true, "kinetic_energy": "Cu 47%, Se 38%", "motion": "stretches Cu–Se"}, {"frequency_cm-1": 179, "symmetry": "A2", "relative_intensity": null, "raman_active": false, "kinetic_energy": "Se 100%", "motion": "stretches Cu–Se"}, {"frequency_cm-1": 180, "symmetry": "A1", "relative_intensity": null, "raman_active": true, "kinetic_energy": "Se 100%"}, {"frequency_cm-1": 198, "symmetry": "E (⊥ c)", "relative_intensity": 9, "raman_active": true, "kinetic_energy": "Se 62%, Cu 38%", "motion": "stretches Cu–Se"}, {"frequency_cm-1": 208, "symmetry": "A1", "relative_intensity": null, "raman_active": true, "kinetic_energy": "Se 100%"}, {"frequency_cm-1": 218, "symmetry": "B1", "relative_intensity": null, "raman_active": true, "kinetic_energy": "Se 73%, Cu 27%", "motion": "stretches Cu–Se"}, {"frequency_cm-1": 219, "symmetry": "E (⊥ c)", "relative_intensity": 33, "raman_active": true, "kinetic_energy": "Fe 55%, Se 43%"}, {"frequency_cm-1": 234, "symmetry": "B2 (∥ c)", "relative_intensity": 6, "raman_active": true, "kinetic_energy": "Se 53%, Fe 47%"}, {"frequency_cm-1": 381, "symmetry": "E (⊥ c)", "relative_intensity": 100, "raman_active": true, "kinetic_energy": "Si 83%, Se 16%", "motion": "stretches Si–Se"}, {"frequency_cm-1": 396, "symmetry": "B2 (∥ c)", "relative_intensity": 41, "raman_active": true, "kinetic_energy": "Si 83%, Se 15%", "motion": "stretches Si–Se"}]}, "structure": {"cell": {"a": 5.563, "c": 10.885}, "sites": [["Cu", "4d", 0, 0.5, 0.25], ["Fe", "2a", 0, 0, 0], ["Si", "2b", 0, 0, 0.5], ["Se", "8i", 0.2384, 0.2384, 0.3758]], "relaxed_in": "r²SCAN", "starting_structure": "a calculated one from the Materials Project"}, "ground_state": {"method": "r²SCAN", "program": "dft", "energy_above_hull_meV_per_atom": 19, "magnetic_order": "antiferromagnetic"}, "notes_on_the_results": {"notes": ["HSE06 gave no electronic permittivity. The response to a field didn't converge with the k-points of our usual mesh, and no finer one was run. So PBEsol stood in for HSE06, with a U of 3.5 eV on Fe. In our tests PBEsol+U's value was 8 to 34% above HSE06's in seven magnets, and 81% in one with a narrow gap, so it doesn't compare well with another crystal's in HSE06.", "The Born charges, as means over directions and each element's atoms, are 0.78 for Cu, 1.79 for Fe, 2.51 for Si and −1.47 for Se. A line's dipole needn't follow from the mean Born charges, since their principal values run from −2.22 to −0.89 for Se.", "The remaining notes are on the crystal's structure and ground state.", "Without a U, the gap in r²SCAN of a compound with moments on an open d shell can be several times too narrow."]}, "run_times": {"this_property": ["r²SCAN finite-difference Γ-point phonons with their ground state (16 atoms, 81 k-points, spin-polarised): 29 min on 16 vCPUs (AMD EPYC).", "r²SCAN single point with Berry-phase polarisation, 25 runs (16 atoms, 7×7×7 k-mesh, spin-polarised): 5.9 to 14 min each on 16 vCPUs (AMD EPYC), summing to 4.4 h.", "HSE06 single point (16 atoms, 30 k-points, spin-polarised): 98 s on 16 vCPUs (AMD EPYC).", "HSE06 DFPT permittivity and Born charges with their ground state (16 atoms, 30 k-points, spin-polarised): 85 min on 32 vCPUs (AMD EPYC).", "PBEsol+U single point, 4 runs (16 atoms, spin-polarised): from 15 s (30 k-points) to 48 s (25 k-points, light settings) on 4 vCPUs, summing to 2.2 min.", "PBEsol+U single point (16 atoms, 120 k-points, spin-polarised): 31 s on 16 vCPUs (AMD EPYC).", "PBEsol+U search for the lowest filling of the orbitals, 2 runs (16 atoms, 15 k-points, spin-polarised, light settings): 43 to 94 s each on 4 vCPUs.", "PBEsol+U single point with band energies, 3 runs (16 atoms, 120 k-points, spin-polarised): from 20 s (bands at 15 k-points) to 75 s (bands at 141 k-points) on 16 vCPUs (AMD EPYC), summing to 2.0 min.", "PBEsol+U DFPT permittivity and Born charges with their ground state, 2 runs (16 atoms, spin-polarised): 7.5 min (81 k-points, 160-point k-mesh for the field's response in a reduced basis) and 35 min (288 k-points, 1,152-point k-mesh for the field's response in a reduced basis) on 32 vCPUs.", "Together these used 148 vCPU-hours."]}}